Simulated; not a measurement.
{"formula": "CePdIn4", "space_group": "Cmcm", "property": "surface energy and work function", "of": {"face": "(0 0 1)", "termination": "half a plane of In, with In at 0.35 Å and CePdIn at 1.83 Å beneath it as cut"}, "method": {"name": "r²SCAN on a slab", "program": "dft", "known_error": "In our r²SCAN tests on four faces of Fe and Ni, work functions were 0.25 to 1.0 eV too low, and Fe's mean surface energy matched measurement; other magnets' are untested."}, "notes": ["The slab was started in the crystal's magnetic order, and no other was tried at the face.", "Its f electrons can settle in other orbitals than the crystal's, which isn't checked directly. In our tests that moved a metal's surface energy by about 0.1 J/m², and made an oxide's far too high.", "The surface stress is rough: in our test on one face of a metal, it went from 0.8 to 1.9 N/m with the mesh and the thickness.", "The moments are sizes, for each element's outermost atoms, however deep those lie. Each is within a sphere whose radius is about 0.4 of its atom's shortest bond, so a change in that bond at the face changes the value by that alone.", "The cut leaves half of one plane on each side, and a face that ends in a whole plane can have very different values.", "The cut breaks 20.5 Ce–In (3.35 to 3.75 Å), 15.4 In–In (3.16 to 3.66 Å) and 5.1 Pd–In (2.69 Å) bonds per nm², for the two new faces together.", "The slab is bare and stoichiometric. A learned potential (PET-OMat) chose its cut and starting positions, from which r²SCAN relaxed it. A reconstruction may have been missed, and no other thickness was tried.", "The remaining notes are on the crystal's structure and ground state.", "r²SCAN leaves the 4f electron of trivalent Ce at the Fermi level, which can make an insulator a metal. A partly filled 4f shell has several states in r²SCAN, and a calculation can end in one that is up to 0.1 eV per atom above the lowest.", "r²SCAN can give a metal moments that are too large, or that the real one lacks, and can choose the wrong order."], "caution": "The crystal's structure or ground state is in some doubt; see the notes after the results.", "structure": {"cell": {"a": 4.568, "b": 17.077, "c": 7.319}, "sites": [["Ce", "4c", 0, 0.3826, 0.25], ["Pd", "4c", 0, 0.724, 0.25], ["In", "4a", 0, 0, 0], ["In", "4c", 0, 0.5695, 0.25], ["In", "8f", 0, 0.184, 0.0476]], "relaxed_in": "r²SCAN", "starting_structure": "a calculated one from the Materials Project", "slab": {"atoms": 48, "thickness_A": 14.6, "surface_cell": {"a": 8.84, "b": 9.14, "gamma": 105.0}}}, "values": {"surface_energy_J_per_m2": 1.0, "work_function_eV": 4.06, "tensile_surface_stress_averaged_over_directions_N_per_m": 0.9, "outer_atoms_move_out_from_slab_middle_A": {"In": -0.36}, "moment_within_spheres_of_topmost_atoms_μB": {"Ce": 1.09}, "their_moment_within_spheres_in_the_crystal_μB": {"Ce": 1.05}}, "ground_state": {"method": "r²SCAN", "program": "dft", "energy_above_hull_meV_per_atom": 0, "magnetic_order": "antiferromagnetic", "kind_of_order_is_decided_in_this_method": false}, "notes_on_the_results": {"notes": ["Another cut of this face gives 1.01 J/m², as the mean of its two sides.", "Another cut of this face gives 1.01 J/m².", "The remaining notes are on the crystal's structure and ground state.", "The magnetic order is undecided, since the states that were compared may fill their orbitals differently."]}, "run_times": {"this_property": ["The learned potential PET-OMat, first guess at the structure, which DFT may not use (24 atoms): 14 s on 4 vCPUs (AMD EPYC).", "The learned potential PET-OMat, screening and relaxations of candidate slabs, 3 runs (at most 96 atoms): from 73 s (1 face) to 5.1 min (12 faces) on 16 vCPUs, summing to 8.2 min.", "r²SCAN relaxation in a fixed cell, 6 runs (spin-polarised, cell with vacuum): from 10 min to 17 min (both of those: 48 atoms, 20 k-points, 6 steps) on 16 vCPUs (AMD EPYC), summing to 84 min.", "r²SCAN single point, 7 runs (spin-polarised): from 4.2 min (24 atoms, 378 k-points) to 33 min (48 atoms, 42 k-points, cell with vacuum) on 16 vCPUs, summing to 1.8 h.", "r²SCAN single point (24 atoms, 392 k-points, spin-polarised): 14 s on one H100 GPU.", "r²SCAN single point (48 atoms, 42 k-points, spin-polarised, cell with vacuum): 6.9 min on 32 vCPUs (AMD EPYC).", "Together these used 57 vCPU-hours and 14 s of an H100.", "These runs were for 6 cuts of its faces together."]}}